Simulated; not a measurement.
{"formula": "FeRh2Ir", "space_group": "Cmmm", "property": "Bader charges", "method": {"name": "r²SCAN, with Bader's analysis of the density", "program": "our DFT code", "known_error": "In our tests on over 100 crystals, our DFT code's and VASP's mean charges of an element differed by 0.01 e in the median, and by about 0.3 e at most, in perchlorates, where our DFT code's match a calculation with all the electrons."}, "notes": ["A Bader charge is not an oxidation state: in a salt it's usually smaller, and in an alloy it also counts how the atoms share the space.", "Our own script averages the atoms' charges, and gives any maximum of the density on a bond between two like atoms of a non-metal or metalloid to those atoms.", "Electrons between the atoms, as in an electride, count as an atom's unless the density has a maximum there.", "The values leave out spin–orbit coupling.", "The remaining notes are on the crystal's structure and ground state.", "r²SCAN puts the magnetic metals Cr, Fe and Co too low in energy beside many of their compounds, so one that has been made can seem unstable, most of all where that element is among its competing phases.", "r²SCAN can give a metal moments that are too large, or that the real one lacks, and can choose the wrong order."], "values": {"mean_charges_e": {"Fe": 0.74, "Rh": -0.21, "Ir": -0.32}, "mean_basin_volumes_Å3": {"Fe": 10.1, "Rh": 14.3, "Ir": 15.6}}, "structure": {"cell": {"a": 5.374, "b": 7.503, "c": 2.695}, "sites": [["Fe", "2a", 0, 0, 0], ["Rh", "4f", 0.25, 0.25, 0.5], ["Ir", "2b", 0.5, 0, 0]], "relaxed_in": "r²SCAN", "starting_structure": "a calculated one from the Alexandria database"}, "ground_state": {"method": "r²SCAN", "program": "our DFT code", "energy_above_hull_meV_per_atom": 11, "magnetic_order": "antiferromagnetic"}, "run_times": {"this_property": ["Our DFT code, r²SCAN single point with Bader charges (8 atoms, 2,304 k-points, spin-polarised): 62 s on 16 vCPUs (Intel Xeon)."]}}